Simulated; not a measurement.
{"formula": "YSc6Zr", "space_group": "P-6m2", "property": "relaxed structure and formation energy", "method": {"name": "r²SCAN", "program": "dft", "known_error": "On alloys and other crystals with few anions or none in our tests, it missed measured formation enthalpies by 0.05 eV per atom and volumes by 1.5% on average. Its competing phases and elements may have used any of our builds. Put on one zero, their energies agreed within 0.13 meV per atom in nine of ten, but about one magnetic run in fifty ended in another state."}, "notes": ["A learned potential took the relaxation's first steps, and DFT finished it. No distortion of lower symmetry was looked for, except any that an order of spins or orbitals brings, so the crystal may be unstable against one.", "The hull is built from a list of measured and predicted phases of these elements, in the same method. Most of those were relaxed by a learned potential and then loosely by DFT, which in a few left the potential's cell as it was.", "In our tests the cohesive energies of 22 transition metals missed by 0.4 eV per atom on average, and a compound carries its elements' errors in proportion.", "The states at the Fermi level are averaged over about 0.1 eV.", "A label such as Sc1 counts that element's sites, in the structure's order.", "The formation energy is relative to hcp Y (ferromagnetic in r²SCAN, unlike the real metal; the moments lower that metal by about 40 meV per Y atom), hcp Sc (ferromagnetic in r²SCAN, unlike the real metal; the moments lower that metal by about 40 meV per Sc atom) and ω-Zr (lower in r²SCAN than its usual form).", "Our list of phases has no other structure of this formula, so none was compared.", "r²SCAN can give a metal moments that are too large, or that the real one lacks, and can choose the wrong order."], "structure": {"cell": {"a": 6.666, "c": 5.319}, "sites": [["Y", "1a", 0, 0, 0], ["Sc", "3j", 0.4988, 0.5012, 0], ["Sc", "3k", 0.8296, 0.1704, 0.5], ["Zr", "1d", "1/3", "2/3", 0.5]], "relaxed_in": "r²SCAN", "before_relaxation": {"source": "a calculated one from the Alexandria database", "space_group": "P-6m2", "cell": {"a": 6.683, "c": 5.192}, "sites": [["Y", "1a", 0, 0, 0], ["Sc", "3j", 0.4971, 0.5029, 0], ["Sc", "3k", 0.8295, 0.1705, 0.5], ["Zr", "1d", "1/3", "2/3", 0.5]]}}, "values": {"formation_energy_eV_per_atom": 0.038, "energy_above_hull_meV_per_atom": 41, "cohesive_energy_eV_per_atom": 4.21, "band_gap_eV": 0.0, "states_at_fermi_level_per_eV_per_atom": 1.05, "unenhanced_sommerfeld_coefficient_mJ_per_K2_per_mol_of_atoms": 2.48, "density_g_per_cm3": 3.65, "volume_Å3_per_atom": 25.59, "magnetic_order": "ferromagnetic", "kind_of_order_is_decided_in_this_method": true, "net_moment_μB_per_formula_unit": 4.43, "dimensions_of_bonding": 3, "is_polar": false, "nearest_neighbours_Å": {"Sc–Sc": 3.26, "Sc–Zr": 3.27, "Y–Sc": 3.31}, "neighbours": {"Y": "12 Sc (6 at 3.31 and 6 at 3.33 Å) [anticuboctahedron]", "Sc1": "2 Zr at 3.27 Å, 8 Sc (4 at 3.27, 2 at 3.31 and 2 at 3.36 Å) and 2 Y at 3.33 Å [anticuboctahedron]", "Sc2": "8 Sc (2 at 3.26, 4 at 3.27 and 2 at 3.41 Å), 2 Y at 3.31 Å and 2 Zr at 3.33 Å [anticuboctahedron]", "Zr": "12 Sc (6 at 3.27 and 6 at 3.33 Å) [anticuboctahedron]"}, "lowest_mixture_of_other_formulas": [{"formula": "Sc", "share_of_atoms": 0.734}, {"formula": "ScZr8", "space_group": "P6/mmm", "share_of_atoms": 0.141, "formation_energy_eV_per_atom": -0.02, "structure_is_by_analogy": true}, {"formula": "Y", "share_of_atoms": 0.125}], "energy_above_that_mixture_meV_per_atom": 41}, "run_times": {"relaxation_and_ground_state": ["The learned potential PET-MAD, first guess at the structure, which DFT may not use (8 atoms): 11 s on 4 vCPUs (AMD EPYC).", "r²SCAN single point, 13 runs (8 atoms): from 13 s (288 k-points, light settings) to 76 s (640 k-points, spin-polarised) on 4 vCPUs (AMD EPYC), summing to 7.7 min.", "r²SCAN relaxation (8 atoms, 252 k-points, spin-polarised, 5 steps): 21 s on 16 vCPUs (AMD EPYC).", "r²SCAN relaxation (8 atoms, 252 k-points, 5 steps): 21 s on 4 vCPUs (AMD EPYC).", "r²SCAN single point with band energies (8 atoms, 640 k-points, bands at 116 k-points, spin-polarised): 37 s on 16 vCPUs (AMD EPYC).", "Together these used 48 vCPU-minutes."]}}